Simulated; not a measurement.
{"formula": "K3CeTa2O9", "space_group": "P-3m1", "property": "electric field gradients and quadrupole couplings", "method": {"name": "r²SCAN", "program": "dft", "known_error": "In our tests on 74 crystals, none a known magnet or with a U, 83 quadrupole couplings lay typically 10% from the measured ones, but small ones can be far off, and in four salts with nearly degenerate d orbitals Fe's Mössbauer splittings were mostly 1.6 to 3 times too large."}, "notes": ["The gradients are for atoms at rest. Vzz is the tensor's principal value of largest size. A coupling is the size of eQVzz/h, for the isotope's tabulated quadrupole moment Q (Stone, IAEA, INDC(NDS)-0833, 2021). A site's number counts its element's sites in the structure's order.", "Spin–orbit coupling is left out, which can move the gradients at and beside Ce and Ta. In our tests it moved some heavy elements' by next to nothing, and Bi's in Bi₂Se₃ by over half.", "The gradients are those of the magnetic state, whose order, uneven filling of the orbitals or slight distortion can give a site a gradient or an asymmetry that the structure's symmetry forbids. Where it makes a site's atoms differ, the largest is given. An NQR line leaves out the hyperfine field of that order, which would split it.", "The remaining notes are on the crystal's structure and ground state.", "r²SCAN leaves the 4f electron of trivalent Ce at the Fermi level, which can make an insulator a metal. A partly filled 4f shell has several states in r²SCAN, and a calculation can end in one that is up to 0.1 eV per atom above the lowest.", "Without a U, r²SCAN can turn an insulating oxide or halide with moments into a metal.", "r²SCAN can give a metal moments that are too large, or that the real one lacks, and can choose the wrong order."], "caution": "Some of these results are doubtful; see the notes after them.", "structure": {"cell": {"a": 5.851, "c": 7.225}, "sites": [["K", "1a", 0, 0, 0], ["K", "2d", "1/3", "2/3", 0.3313], ["Ce", "1b", 0, 0, 0.5], ["Ta", "2d", "1/3", "2/3", 0.8414], ["O", "3e", 0.5, 0, 0], ["O", "6i", 0.1763, 0.8237, 0.6854]], "relaxed_in": "r²SCAN", "starting_structure": "a calculated one from the Alexandria database"}, "values": {"sites": {"K1": {"Vzz_1e21_V_per_m2": 0.21, "asymmetry": 0.0, "Vzz_axis": "along c", "isotope": "39K", "quadrupole_coupling_size_MHz": 0.302, "highest_NQR_line_MHz": 0.151}, "K2": {"Vzz_1e21_V_per_m2": 0.03}, "Ce": {"Vzz_1e21_V_per_m2": null}, "Ta": {"Vzz_1e21_V_per_m2": 3.06, "asymmetry": 0.0, "isotope": "181Ta", "quadrupole_coupling_size_MHz": 234, "highest_NQR_line_MHz": 50.2}, "O1": {"Vzz_1e21_V_per_m2": 0.61, "asymmetry": 0.08, "isotope": "17O", "quadrupole_coupling_size_MHz": 0.376, "highest_NQR_line_MHz": 0.113}, "O2": {"Vzz_1e21_V_per_m2": -0.76, "asymmetry": 0.03, "isotope": "17O", "quadrupole_coupling_size_MHz": 0.468, "highest_NQR_line_MHz": 0.14}}}, "ground_state": {"method": "r²SCAN", "program": "dft", "energy_above_hull_meV_per_atom": 79, "magnetic_order": "ferromagnetic", "kind_of_order_is_decided_in_this_method": false}, "notes_on_the_results": {"notes": ["In 10²¹ V/m², Vzz comes out as −7.81 (asymmetry 0.00) at Ce. That isn't given as a value, since the f shell may be partly filled, and this calculation can't be relied on for which of its orbitals are filled.", "At Ta, O1 and O2, a coarser mesh of k-points may change the gradient by up to a quarter, or by 0.04 × 10²¹ V/m² where it is small.", "At K2 the asymmetry comes out as 0.00, with Vzz along c, and 39K's coupling and highest NQR line as 0.042 and 0.021 MHz. Only Vzz is given as a value, and it shows only that the gradient is near zero, since in a metal so small a one may be mostly the k-mesh's noise.", "The remaining notes are on the crystal's structure and ground state.", "The magnetic order is undecided, since a rougher run with opposed spins, which are slight within the atomic spheres, ended near or below parallel spins and wasn't followed up.", "The ground state's Fermi level lies about 0.2 eV below a gap of about 2.0 eV, with 1 hole between them for every 15 atoms."]}, "run_times": {"this_property": ["r²SCAN single point with electric field gradients, 2 runs (15 atoms, spin-polarised): 28 s (525 k-points) and 38 s (972 k-points) on 16 vCPUs (Intel Xeon)."]}}